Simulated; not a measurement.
{"material": "amorphous SiO₂/largely crystalline HfO₂ with an oxide layer of Tl, at 3.6×10¹⁴ cations/cm²", "family": "thinner and thicker dipole layers between amorphous silica and largely crystalline hafnia", "design": {"dopant": "Tl", "codopant": null, "share": 50, "cations": 4}, "added_cations_1e14_per_cm2": {"Tl": 3.63}, "method": "Learned potentials made this structure. NEP89 quenched the two films, and PET-MAD relaxed them, and then, with every mass set to 25 u, melted the middle of the stack at 5000 K, held it at 3200 K for 4.5 ps, cooled it to 1400 K in 9 ps and then to 100 K, and relaxed it. r²SCAN at 500 eV (PAW, Γ point, dipole correction) then relaxed it for up to 12 steps, towards 0.12 eV/Å. Atoms tagged 0 stayed where the potentials put them, and those tagged 2 moved as one body. The undoped stacks' and crystalline oxides' values were calculated beforehand in the DFT code, with the same PAW files. A threshold shift is the vacuum step of a blank, which is the same stack with a layer of HfO₂, less this stack's. The blank's layer has as many cations as this one. What HSE06 adds to the blank is taken from a blank with eight. No cell was tested for whether bonds still join the silica to the hafnia.", "check_against_measurements": "At this dose the method failed its check. With La, Al and Y, mean shifts from the blank were 0.165 V off, where predicting no shift gives 0.166, though the three came out in the measured order. From the stack with no layer, which wasn't the check's zero, they were 0.05 V off. The measured values were interpolated or scaled from other doses, and the other elements and quantities are unchecked at this one. No measured shift was compared for Tl.", "limits": "There is no silicon channel, gate metal or fixed charge, and the layer was put at the interface by hand. The potentials have no explicit long-range electrostatics. PET-MAD's energies favour large dipoles more than r²SCAN's do, so it probably exaggerates differences between layers. The slab's free faces can set its gap. The melt's height is fixed by an assumed volume for each oxide, which the added thickness mostly repeats.", "note": "This is one small glass. Its step scatters from glass to glass by 0.6 to 1.2 V, depending on the layer, so only the mean of many is a prediction. A state's shares are as the DFT code divides it among the atoms, and another division would give other shares.", "zero_of_the_shifts": "The blank only adds HfO₂ to HfO₂, which should shift nothing, yet its vacuum step lies 0.21 ± 0.05 V from that of the stack with no layer, for an unknown cause. So the zero of these shifts is unsure by about that much, and those from the blank were mostly more negative than the measured ones.", "threshold_shift_of_all_cells_V": {"mean": -0.675, "standard_error": 0.078, "cells": 127, "mean_from_the_stack_with_no_layer": -0.463}, "r2SCAN": {"vacuum_step_hafnia_less_silica_eV": -1.788, "slab_gap_eV": 3.374, "highest_filled_state_shares": {"O": 0.69, "Si": 0.03, "Hf": 0.01, "Tl": 0.26}, "lowest_empty_state_shares": {"O": 0.36, "Si": 0.0, "Hf": 0.45, "Tl": 0.19}, "threshold_shift_V": 0.366, "largest_force_left_eV_per_angstrom": 0.091, "dopants": {"Tl": {"effective_coordination_number": 3.63, "oxygen_bond_angstrom": 2.727, "share_of_its_oxygens_on_Si": 0.71, "share_of_its_oxygens_on_Hf": 0.59}}, "Si_O_Si_bridges": 43, "oxygens_on_one_Si": 11, "O_O_bonds": 0}, "HSE06_on_that_structure": {"vacuum_step_hafnia_less_silica_eV": -1.913, "slab_gap_eV": 4.13}, "structure_from_the_learned_potentials": {"cell_angstrom": [10.5, 10.5, 28.0], "elements": "O Si Si Si O O O Si O O O O O O O Si O O Si Si O O Si O O Si O O Si O Si O Si O Si O O O Si O O O O O Si Si O O O Si O O O O Si O O Si O O O O O Si O Si O Si Si Si O O O O Hf O O O Hf Hf O Hf O Hf Hf O O Hf O O O O Hf O O O O Hf Hf O O O Hf O O Hf O O O O Hf O Hf Hf O O Hf Hf Hf O O O O O O O O O Hf O O Hf Hf Hf Hf O O O O Hf O O O O Tl Tl Tl O O Tl", "tags": "000101011001010100111011011100010111100000010000100101010111101011000101121212111112222212121112122222221121222112121211212212111121221211222111111111", "positions_angstrom": [[7.743, 0.365, 5.594], [9.655, 6.299, 8.213], [7.18, 1.645, 6.469], [8.822, 7.442, 11.064], [1.966, 5.513, 5.796], [2.798, 3.94, 9.721], [10.245, 7.582, 7.428], [1.945, 9.038, 10.309], [1.263, 10.411, 10.894], [6.762, 8.245, 5.399], [7.498, 1.3, 8.047], [9.475, 0.982, 10.328], [8.402, 5.485, 7.562], [4.872, 7.21, 12.176], [0.429, 5.288, 8.134], [8.405, 0.03, 11.159], [3.124, 0.401, 6.82], [3.268, 7.054, 7.558], [1.519, 6.153, 14.995], [1.964, 3.878, 11.088], [9.004, 9.029, 11.319], [9.973, 4.476, 5.842], [5.765, 6.398, 11.068], [2.48, 6.97, 12.695], [5.882, 6.712, 7.387], [0.918, 6.512, 12.046], [9.778, 6.761, 12.156], [7.139, 10.222, 10.155], [1.796, 0.036, 7.69], [5.55, 1.588, 6.27], [4.544, 6.226, 8.145], [1.101, 5.634, 16.512], [3.195, 3.532, 8.237], [9.185, 6.842, 9.617], [9.115, 0.311, 16.321], [7.864, 0.772, 12.447], [5.366, 2.633, 16.818], [1.057, 1.199, 8.585], [6.973, 10.341, 8.596], [4.412, 6.795, 5.26], [4.245, 4.676, 7.762], [9.366, 8.758, 5.408], [4.045, 2.17, 8.345], [5.641, 4.9, 11.663], [7.913, 9.271, 5.988], [8.308, 4.665, 6.165], [7.144, 5.593, 5.361], [2.264, 9.379, 8.736], [2.948, 3.924, 12.354], [2.872, 6.86, 5.98], [5.365, 10.351, 8.238], [4.931, 6.508, 9.685], [7.734, 9.245, 7.637], [3.385, 8.966, 11.045], [6.051, 6.814, 5.775], [1.026, 2.521, 10.981], [7.751, 3.126, 6.139], [10.008, 8.099, 15.482], [8.983, 7.134, 14.741], [3.851, 9.214, 13.637], [0.762, 5.583, 13.682], [1.903, 3.441, 7.225], [7.243, 7.023, 11.18], [0.908, 4.65, 6.702], [1.121, 7.732, 10.765], [3.593, 8.201, 12.462], [0.64, 10.018, 6.719], [0.274, 8.526, 6.228], [4.538, 0.976, 7.387], [0.578, 1.184, 10.165], [1.712, 7.989, 5.59], [1.067, 7.752, 15.041], [6.347, 7.443, 19.089], [2.206, 5.731, 20.919], [0.098, 2.472, 18.483], [10.179, 2.236, 20.712], [4.958, 9.337, 17.482], [2.207, 9.232, 20.922], [2.132, 0.846, 16.855], [3.674, 3.492, 15.912], [3.027, 5.42, 14.978], [7.408, 3.24, 16.565], [7.081, 8.044, 16.427], [3.673, 9.23, 22.319], [6.337, 0.487, 21.217], [7.452, 2.238, 20.92], [4.924, 5.736, 20.735], [6.337, 7.485, 21.218], [5.805, 6.209, 14.294], [4.968, 0.484, 22.692], [1.078, 7.455, 19.136], [7.783, 3.987, 22.736], [6.834, 9.06, 18.009], [5.96, 3.854, 19.15], [0.986, 4.173, 19.131], [7.45, 9.237, 20.922], [9.549, 9.677, 15.225], [3.672, 2.23, 22.319], [8.929, 2.236, 22.3], [10.222, 7.486, 22.667], [7.781, 0.488, 22.735], [10.178, 5.735, 20.712], [3.672, 5.73, 22.317], [4.924, 9.236, 20.736], [0.745, 0.569, 19.075], [3.579, 9.056, 18.739], [2.524, 7.48, 22.735], [1.808, 2.733, 17.285], [2.525, 3.981, 22.735], [4.968, 7.482, 22.692], [1.093, 0.481, 21.2], [8.862, 3.1, 17.877], [1.927, 5.734, 18.275], [1.093, 3.98, 21.197], [3.614, 7.046, 18.583], [2.524, 0.48, 22.74], [5.078, 1.969, 18.693], [8.929, 5.734, 22.3], [4.341, 5.186, 13.276], [3.468, 0.803, 18.447], [10.223, 3.982, 22.668], [8.099, 4.309, 15.118], [10.22, 0.485, 22.668], [4.968, 3.984, 22.693], [3.67, 4.68, 17.718], [4.925, 2.237, 20.736], [6.326, 0.53, 19.054], [1.952, 9.351, 17.545], [7.319, 6.271, 15.416], [4.849, 3.631, 14.372], [2.207, 2.229, 20.921], [5.299, 5.678, 18.534], [1.092, 7.482, 21.197], [8.928, 9.235, 22.3], [0.116, 9.12, 18.51], [7.452, 5.736, 20.92], [0.997, 5.155, 11.144], [8.73, 10.089, 17.79], [7.783, 7.485, 22.734], [6.337, 3.986, 21.218], [10.178, 9.235, 20.712], [9.965, 7.938, 17.098], [3.1, 1.617, 15.35], [7.949, 1.332, 15.907], [3.806, 1.066, 12.787], [7.681, 3.231, 12.0], [6.519, 9.494, 13.974], [6.576, 5.234, 17.046], [0.036, 1.067, 16.657], [10.298, 3.362, 14.034]]}, "structure_after_r2SCAN": {"cell_angstrom": [10.5, 10.5, 28.0], "elements": "O Si Si Si O O O Si O O O O O O O Si O O Si Si O O Si O O Si O O Si O Si O Si O Si O O O Si O O O O O Si Si O O O Si O O O O Si O O Si O O O O O Si O Si O Si Si Si O O O O Hf O O O Hf Hf O Hf O Hf Hf O O Hf O O O O Hf O O O O Hf Hf O O O Hf O O Hf O O O O Hf O Hf Hf O O Hf Hf Hf O O O O O O O O O Hf O O Hf Hf Hf Hf O O O O Hf O O O O Tl Tl Tl O O Tl", "tags": "000101011001010100111011011100010111100000010000100101010111101011000101121212111112222212121112122222221121222112121211212212111121221211222111111111", "positions_angstrom": [[7.743, 0.365, 5.594], [9.655, 6.299, 8.213], [7.18, 1.645, 6.469], [8.81, 7.393, 11.083], [1.966, 5.513, 5.796], [2.782, 3.929, 9.72], [10.245, 7.582, 7.428], [1.947, 9.003, 10.305], [1.277, 10.38, 10.897], [6.762, 8.245, 5.399], [7.498, 1.3, 8.047], [9.483, 0.933, 10.329], [8.402, 5.485, 7.562], [4.843, 7.116, 12.207], [0.429, 5.288, 8.134], [8.408, -0.009, 11.159], [3.124, 0.401, 6.82], [3.268, 7.054, 7.558], [1.503, 6.001, 15.041], [1.956, 3.838, 11.088], [8.981, 8.983, 11.319], [9.973, 4.476, 5.842], [5.753, 6.322, 11.094], [2.424, 6.942, 12.722], [5.882, 6.712, 7.387], [0.911, 6.473, 12.039], [9.783, 6.745, 12.187], [7.137, 10.216, 10.156], [1.796, 0.036, 7.69], [5.55, 1.588, 6.27], [4.544, 6.226, 8.145], [1.088, 5.446, 16.562], [3.195, 3.532, 8.237], [9.184, 6.81, 9.633], [9.061, 0.104, 16.437], [7.881, 0.727, 12.458], [5.328, 2.445, 16.919], [1.057, 1.199, 8.585], [6.973, 10.341, 8.596], [4.412, 6.795, 5.26], [4.245, 4.676, 7.762], [9.366, 8.758, 5.408], [4.045, 2.17, 8.345], [5.644, 4.824, 11.69], [7.913, 9.271, 5.988], [8.308, 4.665, 6.165], [7.144, 5.593, 5.361], [2.264, 9.379, 8.736], [2.946, 3.866, 12.351], [2.872, 6.86, 5.98], [5.365, 10.351, 8.238], [4.938, 6.46, 9.698], [7.734, 9.245, 7.637], [3.38, 8.905, 11.061], [6.051, 6.814, 5.775], [1.021, 2.484, 10.985], [7.751, 3.126, 6.139], [9.976, 7.908, 15.573], [8.965, 6.926, 14.832], [3.857, 9.13, 13.655], [0.749, 5.471, 13.712], [1.903, 3.441, 7.225], [7.232, 6.966, 11.216], [0.908, 4.65, 6.702], [1.121, 7.692, 10.746], [3.575, 8.126, 12.476], [0.64, 10.018, 6.719], [0.274, 8.526, 6.228], [4.538, 0.976, 7.387], [0.584, 1.15, 10.164], [1.712, 7.989, 5.59], [1.041, 7.596, 15.132], [6.312, 7.224, 19.193], [2.149, 5.519, 21.027], [0.057, 2.258, 18.596], [10.122, 2.023, 20.821], [4.893, 9.099, 17.598], [2.15, 9.019, 21.03], [2.1, 0.66, 16.937], [3.677, 3.313, 15.972], [3.015, 5.295, 15.01], [7.379, 3.049, 16.678], [7.033, 7.836, 16.521], [3.615, 9.018, 22.428], [6.28, 0.275, 21.326], [7.395, 2.026, 21.028], [4.867, 5.524, 20.844], [6.28, 7.273, 21.326], [5.819, 6.065, 14.336], [4.91, 0.272, 22.8], [1.024, 7.249, 19.237], [7.726, 3.775, 22.844], [6.772, 8.837, 18.099], [5.9, 3.653, 19.256], [0.95, 3.97, 19.232], [7.392, 9.024, 21.031], [9.494, 9.48, 15.327], [3.615, 2.017, 22.428], [8.872, 2.023, 22.408], [10.164, 7.273, 22.775], [7.724, 0.276, 22.843], [10.121, 5.522, 20.821], [3.614, 5.518, 22.426], [4.867, 9.023, 20.845], [0.708, 0.358, 19.198], [3.508, 8.844, 18.848], [2.467, 7.267, 22.844], [1.76, 2.518, 17.404], [2.467, 3.768, 22.844], [4.911, 7.269, 22.801], [1.036, 0.268, 21.309], [8.833, 2.914, 17.986], [1.871, 5.531, 18.351], [1.035, 3.768, 21.306], [3.555, 6.837, 18.716], [2.467, 0.268, 22.849], [5.023, 1.765, 18.796], [8.872, 5.522, 22.408], [4.356, 5.049, 13.315], [3.432, 0.593, 18.53], [10.166, 3.77, 22.777], [8.078, 4.114, 15.241], [10.163, 0.273, 22.776], [4.911, 3.772, 22.802], [3.62, 4.503, 17.778], [4.868, 2.025, 20.845], [6.268, 0.335, 19.157], [1.902, 9.159, 17.647], [7.293, 6.068, 15.506], [4.827, 3.488, 14.428], [2.15, 2.017, 21.03], [5.244, 5.472, 18.633], [1.035, 7.269, 21.306], [8.871, 9.022, 22.408], [0.073, 8.919, 18.6], [7.394, 5.523, 21.029], [0.981, 5.109, 11.157], [8.672, 9.87, 17.897], [7.725, 7.273, 22.843], [6.28, 3.774, 21.327], [10.12, 9.023, 20.821], [9.935, 7.732, 17.186], [3.061, 1.466, 15.438], [7.899, 1.132, 16.031], [3.761, 0.964, 12.807], [7.791, 3.152, 11.944], [6.575, 9.291, 13.931], [6.507, 5.042, 17.13], [-0.013, 0.834, 16.797], [10.312, 3.257, 14.13]]}, "run_times": ["melt and quench of 2 cells with the learned potential PET-MAD, 64 runs (150 atoms): 1,851 to 4,333 s each on 4 vCPUs (AMD EPYC, Intel Xeon).", "r²SCAN relaxation, 127 runs (150 atoms): 107 to 1,980 s each on 16 vCPUs (AMD EPYC, Intel Xeon).", "HSE06 single point, 4 runs (150 atoms): 478 to 861 s each on 16 vCPUs (AMD EPYC, Intel Xeon)."]}